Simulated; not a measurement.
{"formula": "CoNiCuSi", "space_group": "F-43m", "property": "altermagnetism and spin splitting", "method": {"name": "r²SCAN", "program": "dft", "known_error": "Its classing of a given order agreed with a second analysis for all 137 antiferromagnets in our tests, so it is as sure as the calculated order and structure."}, "notes": ["The remaining notes are on the crystal's structure and ground state.", "r²SCAN puts the magnetic metals Cr, Fe and Co too low in energy beside many of their compounds, so one that has been made can seem unstable, most of all where that element is among its competing phases.", "r²SCAN can give a metal moments that are too large, or that the real one lacks, and can choose the wrong order."], "caution": "The crystal's structure or ground state is in some doubt; see the notes after the results.", "values": {"is_altermagnet": false, "largest_spin_moment_within_a_sphere_μB": 1.28}, "structure": {"cell": {"a": 5.563}, "sites": [["Co", "4a", 0, 0, 0], ["Ni", "4b", 0.5, 0.5, 0.5], ["Cu", "4c", 0.25, 0.25, 0.25], ["Si", "4d", 0.75, 0.75, 0.75]], "relaxed_in": "r²SCAN", "starting_structure": "a calculated one from the Open Quantum Materials Database"}, "ground_state": {"method": "r²SCAN", "program": "dft", "energy_above_hull_meV_per_atom": 55, "magnetic_order": "antiferromagnetic"}, "notes_on_the_results": {"notes": ["In the calculated order, spins are opposed in 2/3 of the Co–Co pairs at 3.93 Å and in none at 5.56 Å. The real crystal's pattern can be another.", "It isn't an altermagnet, since a translation takes one spin's atoms to the other's, which makes the two spins' bands the same at every k-point. None of the orders that were searched is one.", "The remaining notes are on the crystal's structure and ground state.", "In its magnetic order, a distortion strains the crystal by up to 0.2%, which is averaged out in the structure that is given."]}}